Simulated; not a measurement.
{"formula": "CoNiPd2", "space_group": "P4/mmm", "property": "electric field gradients and quadrupole couplings", "method": {"name": "r²SCAN", "program": "our DFT code", "known_error": "In our tests on 74 crystals, none a known magnet or with a U, 83 quadrupole couplings lay typically 10% from the measured ones, but small ones can be far off, and in four salts with nearly degenerate d orbitals Fe's Mössbauer splittings were mostly 1.6 to 3 times too large."}, "notes": ["The gradients are for atoms at rest. Vzz is the tensor's principal value of largest size. A coupling is the size of eQVzz/h, for the isotope's tabulated quadrupole moment Q (Stone, IAEA, INDC(NDS)-0833, 2021).", "The gradient at Pd is what is left of large parts that cancel. In our repeats of gradients over 0.3 × 10²¹ V/m² that passed our other checks, our DFT code's and VASP's sizes differed by over a quarter at 3 of 36 sites of Pd and 12 of 55 of Pt.", "The gradient at Ni is less sure than the known error says. In our repeats of gradients over 0.3 × 10²¹ V/m² that passed our other checks, our DFT code's and VASP's sizes differed by over a quarter at 17 of 48 sites of Ni and 12 of 44 of Ir, against 4% of all others.", "The gradients are those of the magnetic state, whose order, uneven filling of the orbitals or slight distortion can give a site a gradient or an asymmetry that the structure's symmetry forbids. Where it makes a site's atoms differ, the largest is given. An NQR line leaves out the hyperfine field of that order, which would split it.", "The remaining notes are on the crystal's structure and ground state.", "r²SCAN puts the magnetic metals Cr, Fe and Co too low in energy beside many of their compounds, so one that has been made can seem unstable, most of all where that element is among its competing phases.", "r²SCAN can give a metal moments that are too large, or that the real one lacks, and can choose the wrong order."], "caution": "Some of these results are doubtful; see the notes after them.", "values": {"sites": {"Co": {"Vzz_1e21_V_per_m2": -4.5, "asymmetry": 0.0, "Vzz_axis": "along c", "isotope": "59Co", "quadrupole_coupling_size_MHz": 45.7, "highest_NQR_line_MHz": 9.79}, "Ni": {"Vzz_1e21_V_per_m2": -0.18, "asymmetry": 0.0, "isotope": "61Ni", "quadrupole_coupling_size_MHz": 0.719, "highest_NQR_line_MHz": 0.359}, "Pd": {"Vzz_1e21_V_per_m2": 2.0, "asymmetry": 0.0, "isotope": "105Pd", "quadrupole_coupling_size_MHz": 31.9, "highest_NQR_line_MHz": 9.56}}}, "structure": {"cell": {"a": 2.66, "c": 7.338}, "sites": [["Co", "1a", 0, 0, 0], ["Ni", "1b", 0, 0, 0.5], ["Pd", "2h", 0.5, 0.5, 0.2509]], "relaxed_in": "r²SCAN", "starting_structure": "a calculated one from the Alexandria database"}, "ground_state": {"method": "r²SCAN", "program": "our DFT code", "energy_above_hull_meV_per_atom": 74, "magnetic_order": "ferromagnetic"}, "notes_on_the_results": {"notes": ["By Löwdin's projections, Co's d orbitals hold 7.63 electrons, and dxy + dx²−y² − (dxz + dyz)/2 − dz² is −0.10, with z along the axis of Vzz. These counts move charge from anions to cations, so they compare only between sites with like neighbours, and to about 0.03 electron. A positive imbalance makes Vzz more positive, but uneven p orbitals, which aren't counted, often outweigh it.", "At Ni and Pd, a coarser mesh of k-points may change the gradient by up to a quarter, or by 0.04 × 10²¹ V/m² where it is small."]}, "run_times": {"this_property": ["Our DFT code, r²SCAN single point with electric field gradients, 2 runs (4 atoms, spin-polarised): 46 s (7,744 k-points) and 1.9 min (19,220 k-points) on 16 vCPUs (AMD EPYC).", "Our DFT code, r²SCAN single point (4 atoms, 3,888 k-points, spin-polarised): 2.1 min on 4 vCPUs (AMD EPYC).", "Together these used 52 vCPU-minutes."]}}